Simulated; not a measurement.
{"formula": "Ta3Ru2", "space_group": "P4/mmm", "property": "Mössbauer parameters", "of": {"nucleus": "99Ru"}, "method": {"name": "r²SCAN", "program": "dft", "known_error": "In our tests its isomer shifts missed 11 measured ones by 0.06 mm/s on average, of a range of 1.9."}, "notes": ["The parameters are for atoms at rest. Velocities are for the γ ray of 89.4 keV. The coupling is eQVzz, for the excited level's tabulated quadrupole moment Q of +231 mb (Stone, IAEA, INDC(NDS)-0833, 2021). A site's number counts its element's sites in the structure's order.", "The hyperfine field rests on the calculated magnetic order, leaves out its orbital and dipolar parts, which can be as large, and isn't given as a value. In our tests on two oxides, with parallel spins, it was 0.9 and 2.9 times the measured one.", "The isomer shift is against Ru metal, from the density at the nucleus by a straight line that is fitted to the measured shifts of 11 sites. Four of those are complex ions, which we calculated in salts of our own choice. We haven't compared this nucleus's calculated couplings with measured ones.", "Spin–orbit coupling is left out, which can move the gradients at and beside Ta. In our tests it moved some heavy elements' by next to nothing, and Bi's in Bi₂Se₃ by over half.", "The gradients are those of the magnetic state, whose order, uneven filling of the orbitals or slight distortion can give a site a gradient or an asymmetry that the structure's symmetry forbids.", "The remaining notes are on the crystal's structure and ground state.", "The magnetic orders were compared without spin–orbit coupling, which is strong on Ru, and can change which is lowest."], "caution": "The crystal's structure or ground state is in some doubt; see the notes after the results.", "values": {"sites": {"Ru1": {"isomer_shift_mm_per_s": 0.0, "quadrupole_coupling_mm_per_s": -0.22, "Vzz_1e21_V_per_m2": -2.84, "asymmetry": 0, "Vzz_axis": "along c (towards a neighbouring Ru)", "contact_hyperfine_field_T": null}, "Ru2": {"isomer_shift_mm_per_s": -0.04, "quadrupole_coupling_mm_per_s": -0.41, "Vzz_1e21_V_per_m2": -5.32, "asymmetry": 0, "Vzz_axis": "along c", "contact_hyperfine_field_T": null}}, "mean_isomer_shift_mm_per_s": -0.02}, "structure": {"cell": {"a": 3.198, "c": 15.823}, "sites": [["Ta", "1a", 0, 0, 0], ["Ta", "1d", 0.5, 0.5, 0.5], ["Ta", "2g", 0, 0, 0.1955], ["Ta", "2g", 0, 0, 0.3957], ["Ru", "2h", 0.5, 0.5, 0.0981], ["Ru", "2h", 0.5, 0.5, 0.2916]], "relaxed_in": "r²SCAN", "starting_structure": "a calculated one from the Materials Project"}, "ground_state": {"method": "r²SCAN", "program": "dft", "energy_above_hull_meV_per_atom": 62, "magnetic_order": "ferromagnetic", "kind_of_order_is_decided_in_this_method": false}, "notes_on_the_results": {"notes": ["At Ru1 the calculation gives a contact hyperfine field of +10.1 T, counted as positive along the crystal's net spin moment.", "At Ru2 the calculation gives a contact hyperfine field of +1.6 T, counted as positive along the crystal's net spin moment.", "By Löwdin's projections, Ru1's d orbitals hold 7.33 electrons, and dxy + dx²−y² − (dxz + dyz)/2 − dz² is +0.01, with z along the axis of Vzz; Ru2's d orbitals hold 7.34 electrons, and dxy + dx²−y² − (dxz + dyz)/2 − dz² is +0.01, with z along the axis of Vzz. These counts move charge from anions to cations, so they compare only between sites with like neighbours, and to about 0.03 electron. A positive imbalance makes Vzz more positive, but uneven p orbitals, which aren't counted, often outweigh it.", "The remaining notes are on the crystal's structure and ground state.", "Learned potentials relaxed some other structures of this formula and put them higher, and DFT didn't calculate them, so one may still be lower.", "The magnetic order is undecided, since the lowest states are too close to rank with confidence. DFT often gives a metal weak moments that the real one lacks, so this one's may not be real."]}, "run_times": {"this_property": ["r²SCAN single point with electric field gradients, 2 runs (10 atoms, spin-polarised): 26 s (1,176 k-points) and 61 s (2,592 k-points) on 16 vCPUs (AMD EPYC).", "r²SCAN single point (10 atoms, 512 k-points, spin-polarised): 68 s on 4 vCPUs (AMD EPYC).", "Together these used 28 vCPU-minutes."]}}